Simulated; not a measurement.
{"molecule": "PH2(vinyl)", "what": "The cross section and rate for the ionisation of vinylphosphine by electrons, with its polarisability, in the gas", "formula": "C2H5P", "ligands": {"vinyl": "vinyl"}, "about": "Each species is calculated as one molecule in vacuum, in its lowest form found. Molecules are chosen to fill series, and some have never been made.", "series": ["The ions of MH2(vinyl), in the gas", "The ions of PH2X, in the gas", "The ions of PHₙ(vinyl), in the gas", "The ions of PH₃₋ₙ(vinyl)ₙ, in the gas"], "method": {"structure": "The lowest form found of the neutral, a singlet, from starts that the learned potential OrbMol-v2 proposed. It was relaxed in ωB97X-D3(BJ), in PySCF.", "cross_section": "The binary-encounter-Bethe (BEB) model of Kim and Rudd (Phys. Rev. A 50, 3954), a formula with no fitted constant, on the binding and kinetic energies of Hartree–Fock orbitals from PySCF 2.15.1. Those are in def2-TZVP. The level with the largest share (96%) of the orbital that ωB97X-D3(BJ)'s ion lacks is moved to ωB97M-V's vertical ionisation energy, as is any that lies above that, and the others keep Hartree–Fock's energies, which are often too deep. The rates depend strongly on those levels, so they're rougher than the peak. It's the total over all the ions that a collision gives, but leaves out excitation followed by autoionisation. Orbitals of like energies are listed together. Atoms beyond Ne have that basis uncontracted, and SBKJC core potentials, after Huo and Kim (Chem. Phys. Lett. 319, 576). Ionisation from those cores is left out.", "on_G₀W₀'s_levels": "The same sum, on ωB97X-D3(BJ)'s orbitals in that basis, with their binding energies from PySCF's G₀W₀ (density-fitted, by analytic continuation), and with no level moved. Each estimates a band of the photoelectron spectrum, without spin–orbit coupling, though beyond about 20 eV a real band often breaks up into satellites. Levels that DFT puts deeper than 40 eV only keep DFT's energies, and are marked so. A level's make-up is Löwdin's, in the free atoms' orbitals.", "dipole_and_polarisability": "ωB97M-V without its VV10 term, in PySCF, with all electrons in x2c-TZVPPall and diffuse functions. The polarisability is the electronic part alone, from the dipole in small static fields."}, "checks_against_measurements": ["On 13 measured peak cross sections of main-group molecules (etchants, CO2 and halides of Si, Ga, Ge and Sn), BEB on Hartree–Fock's levels is off by a mean of 1.54 Å² (20.6%), and it misses the limits that were set beforehand (20% in values, 50% in their differences, and 85% of those with the right sign). Its mean signed error is -9.8%, and its largest is 3.71 Å². Its differences between related molecules are 38% off, and 10 of the 11 that are clearly not zero have the right sign. On those 13, BEB on G₀W₀'s levels is off by 22.7%, and misses the limits too. On 7 more (alcohols, oxides of nitrogen and C2H2), which are too few to judge, the two are off by 12.5% and 20.6%, or 16.1% and 19.5% with a rough value for SiMe4.", "The rates, and the cross sections away from the peak, aren't checked.", "On 240 measured photoelectron bands up to 20 eV, of 50 small closed-shell molecules with no metal (matched in order), G₀W₀ is off by a mean of 0.24 eV (1.6%) and at most 1.0 eV, which passes the limit of 3% that was set beforehand. On 58 measured first bands of closed shells, many with heavy atoms, G₀W₀ is off by a mean of 0.15 eV (1.3%) and at most 0.5 eV, which passes the limit of 3% that was set beforehand. Radicals' aren't checked.", "On 16 measured polarisabilities (of hydrides, halides, three metallocenes and OsO4), ωB97M-V is off by a mean of 0.31 Å³ (3.6%), which passes the limit of 6% that was set beforehand, as do its trends. It had no case like this one, so this counts as unchecked."], "vertical_ionisation_energy_eV": {"ωB97M-V": 9.77, "PBE0-D3(BJ)": 9.63, "r²SCAN-D4": 9.57, "B2GP-PLYP-D3(BJ)": 9.69, "CCSD(T)": 9.82}, "Hartree–Fock_orbitals_[binding_eV,kinetic_eV,electrons]": [[10.0, 16.5, 2, "moved to the ionisation energy"], [10.5, 26.2, 2], [13.2, 27.0, 2], [14.4, 16.5, 2], [15.6, 31.9, 2], [17.5, 26.2, 2], [20.4, 28.0, 2], [23.6, 20.1, 2], [28.7, 38.6, 2], [305.9, 435.9, 4]], "BEB_cross_section_Å²": {"10 eV": 0.0444, "12 eV": 0.652, "15 eV": 1.75, "20 eV": 3.83, "30 eV": 6.73, "50 eV": 8.87, "70 eV": 9.14, "100 eV": 8.67, "200 eV": 6.63, "500 eV": 3.77, "1000 eV": 2.26}, "its_peak": {"eV": 66, "Å²": 9.15}, "BEB_rate_coefficient_for_Maxwellian_electrons_m³_per_s": {"kT = 2 eV": {"value": 3.1e-16, "with_the_methods'_highest_and_lowest_ionisation_energies": [3e-16, 3.4e-16]}, "kT = 3 eV": {"value": 2.3e-15, "with_the_methods'_highest_and_lowest_ionisation_energies": [2.3e-15, 2.5e-15]}, "kT = 5 eV": {"value": 1.4e-14, "with_the_methods'_highest_and_lowest_ionisation_energies": [1.4e-14, 1.5e-14]}, "kT = 10 eV": {"value": 6.9e-14, "with_the_methods'_highest_and_lowest_ionisation_energies": [6.9e-14, 7e-14]}}, "on_G₀W₀'s_levels": {"G₀W₀_levels_[binding_eV,kinetic_eV,electrons,make-up]": [[9.9, 17.1, 2, "71% P 3p"], [10.5, 27.8, 2, "85% C 2p"], [12.5, 27.3, 2, "41% C 2p, 31% H 1s"], [13.7, 16.8, 2, "43% H 1s, 41% P 3p"], [14.5, 32.7, 2, "61% C 2p, 27% H 1s"], [16.3, 26.1, 2, "60% C 2p, 27% H 1s"], [18.6, 29.8, 2, "34% H 1s, 30% C 2p"], [21.0, 20.0, 2, "37% P 3s, 25% H 1s"], [24.8, 38.3, 2, "62% C 2s"], [279.9, 435.4, 4, "99% C 1s", "DFT's"]], "BEB_cross_section_Å²": {"10 eV": 0.0144, "12 eV": 0.58, "15 eV": 1.8, "20 eV": 4.09, "30 eV": 7.27, "50 eV": 9.51, "70 eV": 9.76, "100 eV": 9.24, "200 eV": 7.03, "500 eV": 3.99, "1000 eV": 2.39}, "its_peak": {"eV": 66, "Å²": 9.78}, "BEB_rate_coefficient_for_Maxwellian_electrons_m³_per_s": {"kT = 2 eV": 3e-16, "kT = 3 eV": 2.4e-15, "kT = 5 eV": 1.5e-14, "kT = 10 eV": 7.4e-14}, "agreement": "Its first level, at 9.92 eV, is 2% above ωB97M-V's vertical ionisation energy. Its peak is 7% above that on Hartree–Fock's levels, and its rate at kT = 3 eV is 1% above theirs."}, "in_ωB97M-V": {"dipole_moment_D": 1.01, "mean_polarisability_Å³": 8.07}, "atoms_in_ωB97X-D3(BJ)_Å": "P 0.000 0.000 0.000; H -0.978 -0.938 0.415; H -0.460 0.987 0.908; C 2.583 -0.814 0.460; C 1.386 -0.631 1.006; H 3.422 -1.190 1.038; H 2.764 -0.593 -0.588; H 1.231 -0.858 2.057", "run_times": ["ωB97X-D3(BJ) relaxations of a neutral species, with its vibrations, and its single points in four functionals and with spin–orbit coupling, and its ions at that structure, its Hartree–Fock orbitals and its dipole in small fields, in PySCF (8 atoms): 169 s on 4 vCPUs (AMD EPYC).", "ωB97X-D3(BJ) single points of a neutral and its cation, with the neutral's Hartree–Fock orbitals and G0W0 levels, in PySCF (8 atoms): 26 s on 4 vCPUs (AMD EPYC)."]}